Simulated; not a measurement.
{"formula": "K3Sc2TiTe6", "space_group": "C2/m", "property": "magnetic ground state among collinear orders", "method": {"name": "r²SCAN+rVV10", "program": "dft", "known_error": "On insulators without a U in our tests, it told rightly whether a magnet has a net moment or is an antiferromagnet in 124 of 135, missed measured ordered moments by 0.4 μB on average, and gave an order to 9 of 22 that really have none. Its competing phases and elements may have used any of our builds. Put on one zero, their energies agreed within 0.13 meV per atom in nine of ten, but about one magnetic run in fifty ended in another state."}, "notes": ["The moments are spins alone, and a site's is that within a sphere whose radius is about 0.4 of its atom's shortest bond.", "The values with spin–orbit coupling rest on a further run, with no atom moved and the spins started along c. All the others leave it out.", "Without a U, the gap in r²SCAN+rVV10 of a compound with moments on an open d shell can be several times too narrow.", "The nearest spins form triangles, whose three spins can't all be opposed. So a non-collinear order, which this search leaves out, may be lower."], "caution": "Some of these results are doubtful; see the notes after them.", "values": {"magnetic_order": "antiferromagnetic", "kind_of_order_is_decided_in_this_method": false, "net_moment_μB_per_formula_unit": 0.0, "site_moments_μB": {"Ti": [0.92, -0.92]}, "with_spin_orbit": {"sizes_of_spin_moments_μB": {"Ti": 0.92}}, "without_it_on_the_same_k_points": {"sizes_of_spin_moments_μB": {"Ti": 0.92}}, "list_of_orders": [{"order": "spins opposed in none of the Ti–Ti pairs at 7.32 Å, none at 7.36 Å and all at 8.42 Å", "energy_meV_per_magnetic_atom": 0.0}, {"order": "parallel spins", "energy_meV_per_magnetic_atom": 0}, {"order": "the ground state's order (spins opposed in all of the Ti–Ti pairs at 7.32 Å, half at 7.36 Å and none at 8.42 Å)", "energy_meV_per_magnetic_atom": 0.6}, {"order": "spins opposed in all of the Ti–Ti pairs at 7.32 Å, half at 7.36 Å and all at 8.42 Å", "energy_meV_per_magnetic_atom": 0.9}]}, "structure": {"cell": {"a": 7.338, "b": 12.73, "c": 8.424, "beta": 106.86}, "sites": [["K", "2a", 0, 0, 0], ["K", "4g", 0, 0.3313, 0], ["Sc", "4h", 0, 0.167, 0.5], ["Ti", "2d", 0, 0.5, 0.5], ["Te", "4i", 0.2396, 0, 0.6982], ["Te", "8j", 0.2299, 0.3366, 0.6984]], "relaxed_in": "r²SCAN+rVV10", "starting_structure": "a calculated one from the Alexandria database"}, "ground_state": {"method": "r²SCAN+rVV10", "program": "dft", "energy_above_hull_meV_per_atom": 9}, "notes_on_the_results": {"notes": ["The lowest orders lie so close that the rougher and the final runs rank them differently, so the kind of order isn't decided.", "By their coarse meshes of k-points, the list's energies can be several meV off.", "Spins are opposed in 2/3 of the Ti–Ti pairs at 7.34 Å and in none at 8.42 Å. The spins form alternating (110) layers, 6.1 Å apart. With its spins parallel, the net moment is 1.00 μB per formula unit, which counts the spin outside the spheres too.", "This is the lowest state found from seven collinear starts. The list's distances and energies, per Ti, are from rougher runs with fewer k-points, on the structure relaxed from parallel spins. With the two compared states relaxed and with the full k-points, this state lies 1.6 meV per Ti below parallel spins. The order that is lowest in the list has no final run to set against this one, so the pattern of the opposed spins is in doubt. The list leaves out further states, from +1.9 up.", "In its magnetic order, a distortion shifts atoms by up to 0.02 Å, which is averaged out in the structure that is given."]}}